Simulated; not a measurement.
{"formula": "ZnTiO3", "space_group": "R3c", "property": "point defect", "of": {"defect": "Zn on Ti's site"}, "method": {"name": "r²SCAN supercell at one k-point, searched from several starting structures in PBEsol, corrected for its size, and set against HSE06's band edges", "program": "VASP 6.6.1, with our DFT code for the band edges and the permittivity, and pydefect 0.10.1 for the correction", "known_error": "This sort of defect wasn't checked systematically, but donors' levels deeper than 0.1 eV were 0.4 eV from measured ones on average, and anion vacancies' 0.6 eV, and localised holes were up to 0.8 eV too deep; formation energies were 0.5 eV off for Schottky and Frenkel pairs, nearly all in halides, and a like calculation of neutral oxygen vacancies was 0.8 eV off."}, "notes": ["Charges from +4 to −2 were calculated, in a supercell of 80 atoms whose images lie 10.2 Å apart. There, at one mean-value k-point, away from Γ, VASP relaxed 22 defect structures with PBEsol, and then, with r²SCAN, the best at each charge that the defect held. A relaxation stops, often at its first step in the second functional, once it is predicted to gain under 4 meV more in the first or 8 meV in the second, and that gain is counted. One that runs out of steps may have up to 50 meV left. The size correction (after Kumagai and Oba) uses a static permittivity of 28 to 37 by axis.", "Only the nearest neighbours are listed, so longer bonds may be left out. In such a compound of Ti, HSE06's gap may be too wide as well as too narrow, and the levels' depths err with it. The edges' error also passes into the formation energies of charged states, and of those with a shallow or localised carrier.", "The remaining notes are on the crystal's structure and ground state.", "A real form can lie above another if it is made at high pressure or temperature. DFT can also misrank two forms, as r²SCAN puts rutile above anatase, and hcp Co above bcc.", "In a wide-gap oxide of Ti, V, Nb, Ta, Mo or W, the gap in r²SCAN is typically 0 to 15% below the measured edge of absorption, by our tests."], "caution": "Some of these results are doubtful; see the notes after them.", "values": {"host_band_gap_eV": 4.57, "stable_charges": null, "transition_levels": [{"charges": "+1/0", "above_valence_band_eV": null, "below_conduction_band_eV": null}, {"charges": "0/-1", "above_valence_band_eV": null, "below_conduction_band_eV": null}, {"charges": "-1/-2", "above_valence_band_eV": 0.82, "below_conduction_band_eV": 3.75, "kind": "hole localised at the defect"}], "formation_energy_with_fermi_level_at_valence_band_top_eV": {"+1": 2.95, "0": null, "-1": 4.32, "-2": 5.14}, "formation_energy_with_fermi_level_in_mid_gap_eV": 0.57, "growth_for_these_energies": {"favours_the_defect": "most", "chemical_potentials_from_elements_at_0_K_eV": {"Zn": -2.17, "Ti": -7.85}, "in_equilibrium_with": ["the phases into which the crystal would decompose, in its place", "O₂ gas at 1000 K and 1 bar", "solid ZnO from the Materials Project"]}, "opposite_growth": {"chemical_potentials_from_elements_at_0_K_eV": {"Zn": 0.0, "Ti": -3.5}, "in_equilibrium_with": ["the phases into which the crystal would decompose, in its place", "elemental Zn", "solid Zn₂Ti₃O₈ from the Materials Project"], "adds_to_formation_energy_eV": 2.17}, "unpaired_electrons": {"+1": 1, "0": 0, "-1": 1, "-2": 0}}, "structure": {"cell": {"a": 5.083, "c": 13.752}, "sites": [["Zn", "6a", 0, 0, 0], ["Ti", "6a", 0, 0, 0.2204], ["O", "18b", 0.0429, 0.3434, 0.2829]], "relaxed_in": "r²SCAN", "starting_structure": "a calculated one from the Materials Project"}, "ground_state": {"method": "r²SCAN", "program": "our DFT code", "energy_above_hull_meV_per_atom": 35, "magnetic_order": "none"}, "notes_on_the_results": {"notes": ["Aligned by the mean electrostatic potential, HSE06's valence-band top lies 0.78 eV below r²SCAN's, and its conduction-band bottom 0.54 eV above r²SCAN's, whose gap is 3.25 eV with the supercell's settings. Unless it is said below, a deep level stays put while those edges move, so its depth changes by that edge's shift.", "The charges' crossing (+1/−2) lies 0.73 eV above the valence-band top. At the level (−1/−2) the hole is localised on a single O (one with 1 Ti and 3 Zn neighbours). Its energy is taken from the orbital that it empties, in the distorted cell with that orbital filled, since r²SCAN would spread it out, and moves with the valence-band top from r²SCAN to HSE06. In our tests holes that spread this far over their neighbours came out 0.2 to 0.3 eV too deep in a cell of the usual size.", "At a charge of −2, it has 6 O at 1.99 to 2.20 Å, where Ti had 6 O at 1.86 to 2.12 Å. At a charge of +1, with one unpaired electron and 67% of the atoms' spin on two O, it has 5 O at 1.91 to 2.07 Å, where Ti had 6 O at 1.86 to 2.12 Å (of which 1 O is now 2.39 Å away), and lies 0.5 Å off the site, and one O atom has moved 1.6 Å off its site. At a charge of −1 the defect has the localised hole. 42% of its orbital is on one O, with 14% on one Zn and 7% on another O nearby. The first O's bond to Ti, of 1.94 Å, lengthens by 0.18 Å, and its 3 bonds to Zn, of 1.96 to 2.12 Å, change by between −0.01 and +0.04 Å.", "At a charge of 0 it or the atoms near it can rearrange, but the best such structure that was found misses being stable by 0.46 eV where it comes nearest: it has 6 O at 1.92 to 2.32 Å, where Ti had 6 O at 1.86 to 2.12 Å, and lies 0.4 Å off the site, and one O atom has moved 1.2 Å off its site.", "These energies put the crystal 35 meV per atom above its competing phases of other formulas, so it is taken as level with them, which narrows the chemical potentials' range or fixes them.", "The following capture's numbers are only for information, and aren't settled, since the energy of one of its two charges isn't. At a charge of +1 the defect can capture an electron from the conduction-band bottom, which frees 3.43 eV. The atoms then move, by 2.8 amu^½ Å in mass-weighted distance, and give 0.99 eV to phonons, so the emission peaks at 2.44 eV. Of that relaxation, 0.30 eV is the correction for the cell's size, mostly for the ions' polarisation beyond it. The motion and its forces are only those within the cell. By the forces that set off that motion, the phonons' mean energy is 51 meV, and so the Huang–Rhys factor is 19. That makes the band 0.53 eV wide at half its height in the cold, and 0.61 eV at 300 K. The two states' parabolas cross 1.5 eV up, which is the classical barrier to capture without light. Any error in HSE06's gap passes into these energies. This capture is at the level (+1/0), 1.14 eV above the valence-band top and 3.43 eV below the conduction-band bottom. That isn't among the levels above, since the state at a charge of 0 misses being stable by 0.46 eV where it comes nearest. In that state, it has 6 O at 1.92 to 2.32 Å, where Ti had 6 O at 1.86 to 2.12 Å, and lies 0.4 Å off the site, and one O atom has moved 1.2 Å off its site.", "These further numbers aren't settled. A state at a charge of +2 isn't counted, since this method can't put a further, loosely held hole on the same footing as the trapped first one. If it is counted, then by r²SCAN's own states, at +4, +2, +1, 0, −1 and −2, without the trapped one, (+2/−2) lies 0.78 eV above the valence-band top.", "The closed shell at a charge of 0 came out unstable beside a stable open one, from whose structure it wasn't started. So a lower form or spin of it may have been missed, and its energy and levels aren't settled. Whether the perfect crystal traps a hole as deeply isn't known.", "These numbers aren't settled, and are only for information. The charges that came out stable are +1, −1 and −2. With the Fermi level at the valence-band top, the formation energy came out at 4.09 eV at a charge of 0. Counted from the valence-band top, the runs put the level (+1/−1) at 0.69 eV.", "O₂ is taken as no richer than at 1000 K and 1 bar, and all else is at 0 K. With the Fermi level less than 2.00 eV below the conduction-band bottom its energy is below zero, so it would form until it had pushed the Fermi level back.", "The remaining notes are on the crystal's structure and ground state.", "Another structure of this formula, one from the Materials Project in space group R-3, lies 26 meV per atom below the crystal."]}, "run_times": {"this_property": ["Our DFT code, r²SCAN single point (10 atoms, 108 k-points): 6 s on 4 vCPUs (Intel Xeon 6975P-C).", "Our DFT code, HSE06 single point with band energies (10 atoms, 4×4×4 k-mesh, bands at 2 k-points): 19 s on 16 vCPUs (AMD EPYC).", "Our DFT code, r²SCAN single point with band energies (10 atoms, 6×6×6 k-mesh, bands at 4 k-points): 11 s on 4 vCPUs (AMD EPYC).", "Our DFT code, r²SCAN DFPT Γ-point phonons, permittivity and Born charges with their ground state (10 atoms, 108 k-points, further k-points of its own for the field's response): 24 s on 4 vCPUs (AMD EPYC 9R45).", "pydefect, finite-size charge corrections, 30 runs: 2 to 5 s each on 4 vCPUs (AMD EPYC), summing to 72 s.", "Its runs, timed or not, include those on the perfect crystal, and any on an element, but not those behind its hull of competing phases."]}}